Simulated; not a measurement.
{"formula": "NaMgGa(SO4)3", "space_group": "R3c", "property": "effective masses", "method": {"name": "r²SCAN without spin–orbit coupling or phonons, as the bare bands' conductivity masses, averaged over each edge's carriers at 300 K", "program": "The DFT code and BoltzTraP2 26.3.1", "known_error": "In our tests against HSE06 with spin–orbit coupling, r²SCAN's mean masses were 8% off for the electrons of 12 semiconductors and 13% off for the holes of nine, which were mostly too light."}, "notes": ["A carrier's mass is the harmonic mean over directions.", "The distance to the next band is the least at one k-point, among the states within 0.1 eV of the edge.", "The remaining notes are on the crystal's structure and ground state.", "The gap in r²SCAN is typically 20 to 30% too narrow, by our tests."], "values": {"electron_mass_mₑ": 0.53, "electron_masses_by_direction_mₑ": {"in the ab plane": 0.52, "along c": 0.56}, "electron_density_of_states_mass_mₑ": 0.52, "effective_density_of_conduction_states_at_300_K_per_cm3": 9.5e+18, "conduction_bottom_at": "Γ", "distance_to_the_next_conduction_band_eV": 2.26, "hole_mass_mₑ": 2.4, "hole_masses_by_direction_mₑ": {"in the ab plane": 1.8, "along c": 8.3}, "hole_density_of_states_mass_mₑ": 2.7, "effective_density_of_valence_states_at_300_K_per_cm3": 1.1e+20, "valence_top_at": "Γ", "distance_to_the_next_valence_band_eV": 0.0}, "structure": {"cell": {"a": 8.488, "c": 21.63}, "sites": [["Na", "6a", 0, 0, 0.0008], ["Mg", "6a", 0, 0, 0.1436], ["Ga", "6a", 0, 0, 0.3511], ["S", "18b", 0.0447, 0.3698, 0.4148], ["O", "18b", 0.0053, 0.199, 0.6932], ["O", "18b", 0.0325, 0.1882, 0.4131], ["O", "18b", 0.1487, 0.4565, 0.4723], ["O", "18b", 0.1499, 0.4719, 0.7515]], "relaxed_in": "r²SCAN", "starting_structure": "a calculated one from the Materials Project"}, "ground_state": {"method": "r²SCAN", "program": "dft", "energy_above_hull_meV_per_atom": 2, "magnetic_order": "none"}, "run_times": {"this_property": ["r²SCAN single point with band energies, 5 runs (36 atoms, 3×3×3 k-mesh): from 26 s (bands at 19 k-points) to 1.9 min (bands at 320 k-points) on 16 vCPUs (Intel Xeon), summing to 6.4 min.", "BoltzTraP2, band interpolation and Boltzmann transport (36 atoms, 7 bands, 194 irreducible k-points): 4 s on 4 vCPUs (Intel Xeon).", "Together these used 1.7 vCPU-hours."]}}